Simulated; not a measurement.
{"fragment": "CH2COH", "formula": "C2H3O", "face": "Ni(111)", "about": "Part of a network of reactions for the thermal atomic layer deposition of Ni on itself. The slab was cut from the crystal at rev-vdW-DF2's lattice (a = 3.497 Å), and is 6.1 Å thick, with its lowest 50% of atoms held. It's a magnet in rev-vdW-DF2, with up to 0.7 μB on an atom, and the learned potentials that proposed its structures take no spin. In rev-vdW-DF2's tests of this slab with Cl, CO and an adatom, a finer k-mesh than the energies' moved an energy of adsorption by up to 0.01 eV (0.8%), a wider cell (where the site was the same) by 0.007 eV (0.4%), and more held layers by 0.01 eV (0.6%), where the percentages are of those energies' mean size. r²SCAN+rVV10 makes the clean slab a stronger magnet than rev-vdW-DF2 does (0.81 μB an atom against 0.65), and can stand apart on it: counted from CH₄ and H₂, it puts a C atom 0.48 eV higher, against at most 0.13 on the pure metals without spin.", "method": "Plane-wave PAW DFT. rev-vdW-DF2 made the structures and vibrations, from starts that learned potentials proposed, and r²SCAN+rVV10, optB88-vdW and RPBE are single points on those structures. optB88-vdW is close kin to rev-vdW-DF2, so their agreement shows little, and RPBE has no dispersion, so it binds large fragments too weakly. A star marks what is adsorbed. Each fragment is alone in its cell on a clean face, where a film that grows is crowded and rough. Energies are electronic, with no zero-point energy unless they say so. The slab is Ni64, with its lowest 32 atoms held, in a cell of 0.85 nm² by 22.5 Å, with a dipole correction. Its k-mesh is 2×2 shifted for structures and 3×3 shifted for energies, which are extrapolated from a Gaussian smearing of 0.2 eV. Each energy had a search for lower electronic states. rev-vdW-DF2's also tested for a magnet, and the other methods have spin only where it found one. Free molecules and solids were relaxed in rev-vdW-DF2 too, in cells and meshes of their own, and each method has one cutoff for them and the slab. Atoms count as bonded within 1.22 times the sum of their covalent radii plus 0.1 Å, and hollows of different stacking aren't told apart. Wavenumbers are with the slab held still, so by the reduced mass the stretch of a bond to one of its atoms is too low, by up to about half where that atom is much the lighter.", "search": "The learned potential PET-MAD relaxed 112 starts, which were made by docking it at random sites. It then tried 64 changes to the lowest. Another learned potential relaxed 144 more starts. DFT relaxed 5 of the proposed structures.", "known_errors": ["Against 9 binding energies of H, O and small molecules on Ru, Rh and Ir, derived from measurements, the mean absolute error was 0.33 eV (29% of the mean size) in rev-vdW-DF2, 0.49 (43%) in r²SCAN+rVV10, 0.33 (29%) in optB88-vdW and 0.29 (25%) in RPBE. In rev-vdW-DF2, all of them were too strong. RPBE's error is mostly that of NH₃ and two alkanes, which it binds too weakly or not at all. In rev-vdW-DF2, 7 differences between them of over 0.2 eV (0.61 on average) were 25% off, and 100% had the right sign. So rev-vdW-DF2 missed our pass mark (0.2 eV and 25%, with differences under 50% off and 85% right in sign). Trends between faces are barely tested. No measured case had a halogen, a precursor or a large ligand, or was on Mo or a compound.", "A random 75 early fragments were searched again, about three times as hard and from another seed. In rev-vdW-DF2 that found a state over 0.1 eV lower (3% of a mean formation energy) in 6 of them, by at most 0.8 eV. The larger ones among them had had about 50 to 65 starts on PET-MAD, where later ones have 112."], "first_starts_that_became_something_else_on_PET-MAD": {"CHCOH* + H*": 7}, "formation_energy_eV": {"reaction": "2 CH4(g) + H2O(g) → CH2COH* + 3.5 H2(g)", "rev-vdW-DF2": 2.31, "r²SCAN+rVV10": 2.54, "optB88-vdW": 2.37, "RPBE": 3.46, "range": "1.15 eV, 43% of their mean size (0.23 eV without RPBE)", "signs": "agree"}, "in_rev-vdW-DF2": {"bonded": "C to 2 Ni (×2); H to 1 Ni", "bonds_to_the_slab_Å": {"C1–Ni(s)": [2.06, 2.12], "H3–Ni(s)": [1.77], "C4–Ni(s)": [1.87, 2.04]}, "own_bonds_Å": {"C1–H2": 1.1, "C1–H3": 1.15, "C1–C4": 1.44, "C4–O5": 1.35, "O5–H6": 0.98}, "bader_charge_e": -0.29, "bader_charges_e": {"C1": -0.24, "H2": 0.07, "H3": 0.04, "C4": 0.35, "O5": -1.06, "H6": 0.56}, "work_function_eV": {"clean": 5.33, "with_it": 4.97}, "d_band_centre_of_the_bonded_atoms_when_clean_eV": -1.46, "moment_of_the_cell_μB": {"clean": 41.45, "with_it": 40.07}, "largest_move_of_a_slab_atom_Å": 0.12, "wavenumbers_cm-1": "105 122 207 256 304 394 520 564 656 846 975 1026 1196 1297 1395 2452 2994 3448", "poses_and_their_eV_above_it_on_the_structures_mesh": [["C to 2 Ni (×2); H to 1 Ni", 0.0], ["C to 1 Ni; C to 2 Ni", 0.09], ["C to 1 Ni; C to 2 Ni; O to 1 Ni", 0.16]], "structure_Å": "C1 0.00 0.00 1.75; H2 0.43 0.64 2.53; H3 0.52 -1.02 1.80; C4 -1.43 -0.08 1.60; O5 -2.19 0.32 2.64; H6 -3.14 0.32 2.36; Ni(s) 0.65 -1.07 0.04; Ni(s) -0.64 1.08 0.11; Ni(s) -1.92 -1.07 0.09"}, "run_times": ["a search for a fragment's poses with the learned potential PET-MAD (70 atoms): 339 s on 16 vCPUs (AMD EPYC).", "relaxations with a learned potential, and not DFT (70 atoms): 20 s on one shared H100.", "rev-vdW-DF2 relaxation of a slab, 6 runs (64 to 70 atoms): 78 to 780 s each on 16 vCPUs (AMD EPYC, Intel Xeon).", "rev-vdW-DF2 single point on a slab, with a search for lower electronic states, 4 runs (64 to 70 atoms): 145 to 457 s each on 16 vCPUs (AMD EPYC, Intel Xeon).", "r²SCAN+rVV10 single point on a slab, with a search for lower electronic states, 2 runs (64 to 70 atoms): 550 to 1,265 s each on 16 vCPUs (Intel Xeon).", "optB88-vdW single point on a slab, with a search for lower electronic states, 2 runs (64 to 70 atoms): 158 to 534 s each on 16 vCPUs (AMD EPYC, Intel Xeon).", "RPBE single point on a slab, with a search for lower electronic states, 2 runs (64 to 70 atoms): 148 to 316 s each on 16 vCPUs (AMD EPYC, Intel Xeon).", "rev-vdW-DF2 force constants of an adsorbate by finite differences in the DFT code (70 atoms): 972 s on 16 vCPUs (Intel Xeon)."]}